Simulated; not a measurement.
{"property": "adsorption energy", "adsorbate": "HCl", "adsorbate_name": "hydrogen chloride", "adsorbate_formula": "HCl", "surface": "bare β-Mo₂N(001)", "series": ["Adsorption of the hydrides of Si, P, S and Cl on bare β-Mo₂N(001), changing the element", "Adsorption of the hydrogen halides on bare β-Mo₂N(001), changing the halogen", "Adsorption of HCl on the bare (100) faces of cubic nitrides and carbides, changing the compound"], "definition": "The energy of the slab with one adsorbate, less those of the relaxed clean slab and the free adsorbate, so that a negative one means binding. It has no zero-point, thermal or spin–orbit term.", "method": "Plane-wave PAW DFT, with a dipole correction and Gaussian smearing of 0.2 eV, extrapolated to none. r²SCAN+rVV10 relaxed the slabs at a cutoff of 570 eV with a shifted 2×2 mesh, and their energies are single points with a Γ-centred 3×3 mesh. rev-vdW-DF2, vdW-DF2 and RPBE each relaxed the lowest structure and its references again, with no search of its own (so a looser form may be lower in it) and with the slab scaled to its own lattice, at 510 eV (570 for vdW-DF2). The free adsorbate is in a box, at Γ with 0.01 eV of smearing. The DFT code's cutoffs are the middle of a smooth edge, and its single points have its search for lower electronic states. The slab's runs have no spin, though r²SCAN+rVV10 would lower the clean one's free energy at this smearing by 0.04 eV by making it magnetic, which is probably an artefact.", "slab": "The slab was cut from the bulk crystal, with 4 atomic layers. The lowest 2 are held at the bulk's places. The best arrangements from annealing with the learned potential PET-MAD-S were at most 0.01 eV lower in DFT. Its cell has 64 Mo and 32 N, and one adsorbate on one side, which is 0.69 per nm².", "search": "The learned potential PET-MAD with D3 and another learned potential proposed poses from 208 starts and 24 further moves. DFT took a few steps in 17 trials, and went on to relax 8. The search was for the whole molecule, and didn't look for its reactions, whose products may lie much lower. Starts were put in contact, so a barrier may lie between the gas and a structure here.", "known_errors": "Against 5 measured energies of small molecules on RuO₂, IrO₂ and TiN, r²SCAN+rVV10 failed our check. It missed them by 0.47 eV on average (41% of their mean), mostly binding too strongly. The other methods' errors in the energies were 31% in rev-vdW-DF2, 17% in vdW-DF2 and 36% in RPBE. None of those adsorbates had Cl. Against the RPA on its own structures, on Cu, Ru, Mo and TiN, r²SCAN+rVV10 bound molecules more strongly by 0.42 eV on average (44%, in 38 cases), and atoms and radicals by 0.45 eV (12%, in 17). rev-vdW-DF2 did so by 21% and 13%. In 70 random cases, two searches that were at least as thorough as this one differed by over 0.05 eV in five (by up to 1.2 eV, or about 50%), and in a sixth only one of them found a minimum with the molecule whole. So a lower structure is missed in a few per cent or more. In 25 cases, 1.3 to 2 times the area moved the energy by 0.02 eV on average (1%), and 0.19 at most. On ten metallic faces two more held layers moved CO's and O's energies by 0.06 eV on average (2%), and by 0.13 at most.", "notes": ["The energies here count from a higher, metastable form."], "adsorption_energy_eV": {"r²SCAN+rVV10": -0.48, "rev-vdW-DF2": -0.41, "vdW-DF2": -0.31, "RPBE": -0.05}, "agreement": "The 4 functionals agree on the sign. They span 0.43 eV, or 90% of r²SCAN+rVV10's value.", "lower_product_from_another_start": {"about": "So in r²SCAN+rVV10 the whole adsorbate is at best metastable. The barrier to this wasn't calculated and may be high, and other products may lie lower.", "binding": "It is split into Cl (bonded to the surface's Mo) and H (bonded to the surface's Mo). Within the adsorbate 1 Cl–H bond opened. Within the slab 4 Mo–N bonds opened and 3 Mo–N bonds formed.", "energy_from_the_same_zero_eV": {"r²SCAN+rVV10": -2.68, "rev-vdW-DF2": -2.38, "vdW-DF2": -2.32, "RPBE": -1.87}}, "in_r²SCAN+rVV10": {"geometry": {"about": "A bond here is a distance within 0.4 Å of the sum of two covalent radii, or 0.3 Å with H.", "binding": "Its Cl is bonded to 1 Mo of the surface.", "bonds_to_the_surface": {"adsorbate Cl to surface Mo (which had 3 N among its neighbours)": {"ang": [2.72], "bond_index_ICOBI": [0.23]}}, "height_of_its_lowest_Cl_over_the_outermost_Mo_and_N_ang": 2.59, "its_most_changed_bonds_free_and_adsorbed_ang": {"Cl–H": [[1.278, 1.296]]}, "largest_move_in_the_slab_but_for_H_ang": {"N": 0.04}, "shortest_distance_to_its_periodic_images_ang": 11.14}, "parts_of_the_energy_eV": {"straining_the_slab": 0.04, "straining_the_adsorbate": 0.0, "joining_the_two_in_those_shapes": -0.52}, "rVV10's_term_within_the_whole_eV": -0.17, "bader_charges_e": {"net_on_the_adsorbate's_atoms": 0.0, "at_its_closest_bonds_before_and_after": {"adsorbate Cl": [-0.29, -0.33], "surface Mo (which had 3 N among its neighbours)": [0.94, 0.99]}}, "dipole_of_the_free_adsorbate_debye": 1.12, "work_function_clean_and_covered_eV": [3.79, 3.6], "d_band_centre_of_the_clean_site_from_the_fermi_level_eV": {"Mo": -0.35}, "vibrations": {"about": "Harmonic and unscaled. The slab is fixed but for atoms bonded to the adsorbate (unless 6.5 or more times as heavy as their partner), so some modes are partly the slab's. The zero-point change is with all of it fixed. The adsorbed list has only modes with over 12% of their kinetic energy on the adsorbate. Modes against the surface are rough, and those under 100 cm⁻¹ aren't listed.", "free_per_cm": [2974], "adsorbed_per_cm": [2737, 348, 182, 134], "change_of_zero_point_energy_on_adsorption_eV": 0.03}, "structure": {"about": "In Å, from the slab's nearest atom, with z along the outward normal.", "cell_ang": [[12.014, 0.0, 0.0], [0.0, 12.014, 0.0], [0.0, 0.0, 23.0]], "adsorbate": ["Cl -1.40 -1.41 2.48", "H -0.48 -0.50 2.33"], "nearest_atoms_of_the_slab": ["N 0.00 0.00 0.00", "Mo -1.52 -1.52 -0.23", "N -3.03 -3.03 0.01", "Mo 1.51 -1.50 -0.36", "Mo -1.50 1.51 -0.36", "Mo 1.52 1.52 -0.26", "Mo -1.52 -4.53 -0.36", "Mo -4.53 -1.52 -0.36", "Mo -0.02 -0.02 -2.15", "N -1.51 -1.51 -2.28"]}}, "as_the_other_functionals_relaxed_it": {"rev-vdW-DF2": {"lattice_longer_by_percent": 0.3, "bond_from_its_Cl_to_Mo_ang": 2.7}, "vdW-DF2": {"lattice_longer_by_percent": 2.9, "bond_from_its_Cl_to_Mo_ang": 2.87}, "RPBE": {"lattice_longer_by_percent": 1.0, "binding": "No atom of it is within bonding distance of the surface. It donates 1 hydrogen bond.", "distance_from_its_H_to_Mo_ang": 3.42}}, "orbital_levels_from_the_vacuum_eV": {"about": "An empty level within 1.2 eV of the vacuum is left out.", "r²SCAN+rVV10": {"free_adsorbate": {"highest_filled": -8.34}}}, "runs_below": "They are those on the slab with its adsorbate, and any that ran out of memory. The references' had like inputs, and are left out with their warnings. The first steps were stopped after six on purpose, which the DFT code can call a failure.", "run_times": ["relaxations with a learned potential, and not DFT (98 atoms): 8 s on one shared H100.", "search for poses with the learned potential PET-MAD-S 1.6.0 and D3 (98 atoms): 1,375 s on 16 vCPUs (AMD EPYC).", "r²SCAN+rVV10 first steps from several poses in the DFT code, 5 runs (98 atoms): 581 to 1,346 s each on 8 vCPUs (AMD EPYC).", "r²SCAN+rVV10 relaxation, 7 runs (98 atoms): 109 to 1,104 s each on 8 vCPUs (AMD EPYC, Intel Xeon).", "r²SCAN+rVV10 forces at displaced structures, for vibrations, in the DFT code, 2 runs (98 atoms): 1,859 to 1,874 s each on 8 vCPUs (AMD EPYC).", "r²SCAN+rVV10 single point, 2 runs (98 atoms): 479 to 956 s each on 16 vCPUs (Intel Xeon).", "rev-vdW-DF2 relaxation, 2 runs (98 atoms): 198 to 292 s each on 8 vCPUs (AMD EPYC).", "rev-vdW-DF2 single point, 2 runs (98 atoms): 51 to 54 s each on 16 vCPUs (AMD EPYC).", "vdW-DF2 relaxation, 2 runs (98 atoms): 417 to 576 s each on 8 vCPUs (AMD EPYC).", "vdW-DF2 single point, 2 runs (98 atoms): 58 to 140 s each on 16 vCPUs (AMD EPYC).", "RPBE relaxation, 2 runs (98 atoms): 149 to 769 s each on 8 vCPUs (AMD EPYC).", "RPBE single point, 2 runs (98 atoms): 96 to 117 s each on 16 vCPUs (AMD EPYC, Intel Xeon)."]}